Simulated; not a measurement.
{"property": "cleavage", "host": "PtCoO2", "host_structure": "delafossite", "plane": "(0 0 0 1)", "series": ["The cleavage of delafossite PtCoO2", "The cleavage of delafossite crystals on (0 0 0 1)"], "definition": "The work of separation is the energy to part the crystal at a cut, per unit area, and so is the sum of the two new faces' energies. The rigid one moves the two sides apart with no atom relaxed, and the traction is its slope with the opening. The cut is the one with the lowest relaxed work that was found in the plane's own cell, and the lowest work also counts any wider cell that was searched. Griffith's toughness is the stress intensity at which a sharp mode-I crack on this plane releases the lowest work, by anisotropic elasticity in plane strain. It is given as a range over the directions of the crack's front. It leaves out lattice trapping and plastic flow, so a ductile metal's real toughness is far higher. The z axis is the plane's normal, so a slab's upper face is (0 0 0 1).", "method": "r²SCAN in VASP 6.6.1 (a patched build), on 12 atoms that are 17.8 Å thick, in a cell of 2.82 × 2.82 Å at 60°, with about 12.5 Å of vacuum once they're apart. The learned potential PET-MAD ranked 2 cuts of the plane's own cell, and searched the lowest for other forms, in 60 relaxations from shakes and bursts of heat. It searched 1 doubled cell and the 2×2 one likewise, for reconstructions and stepped cuts, in 338 more. r²SCAN then relaxed the starts that are listed, and every value and structure here is DFT's. No atom was added or removed, and a reconstruction of a longer period would be missed. Forms in which N or O pairs as in a molecule were left out, where there was any other. Proposed forms in which a layer peels off were left out, since in a metastable crystal they begin another phase. So were clean faces on which the search's heat or hard shakes had put an atom on another element's site, or sunk one metal below another, which takes diffusion. The slab's middle, with 4 of its atoms, was held as in the crystal. The rest was relaxed on 100 k-points, and the energy is on 289 k-points, with Methfessel–Paxton smearing of 0.2 eV and, where its faces differ, a dipole correction. A relaxation had that only if the slab has a gap and its two vacuum levels differ by over 1 eV. The closed cell has the same points in the plane, and its cut was opened by lengthening its third vector, with fewer points along that as it opens, which can move the curve's tail by up to 3% of the work. All values are from plane waves to 600 eV and the PAW datasets Pt_sv_GW, Co_sv_GW and O_GW_new. Stresses were corrected for the basis's Pulay stress. Moments, parallel on each face, were tried on any d elements among the atoms that lose bonds. A magnetic state is given if it's over 4 meV lower, so where moments are just setting in, a traction can be too high by a few per cent of the peak. PBEsol, RPBE and r²SCAN+rVV10 repeated the key energies, and the traction at r²SCAN's peak, as single points on its structures, strained to their own lattices, but for r²SCAN+rVV10, which is on r²SCAN's. The other functionals had the starting moments of r²SCAN's magnetic states, and tried no others. Bader's charges are from critic2. Neighbours are listed out to 2.31 Å, or to 1.22 times the nearest one's distance if that is more, and gaps are those on the k-mesh. There is no spin–orbit coupling, zero-point motion or temperature.", "known_errors": "The main method missed its check against published measurements, most of them taken from abstracts or at second hand: Griffith's toughness was off by 64% (1.3 MPa√m) at the median of 12 measured planes of metallic crystals, and too low in 9, as plastic flow adds to the real one, and the order was right in 60% of the pairs whose measurements differ by over 30%. The plane of lowest toughness was one that is seen to cleave most readily in 36 of 47 crystals. In a sample of planes, a finer k-mesh or a thicker slab moved the work by under 1%, but by 3% where a face reconstructs deeply. Single points in a second code, our DFT code, on the same structures gave most works within 2%, and all within about 4%. With dispersion a slab still attracts its images: twice the vacuum raised such functionals' works by up to 0.013 J/m², which is 3% of a layered crystal's. A harder search of the wider cells was then added wherever a wider form competes, except in metallic elements, but such a plane may have a still lower one. The traction is that of the cut of the lowest rigid work, and on the learned potential another cut's peak is over 10% lower in 4% of planes.", "doubts": ["Some of these results are doubtful; see the notes after them."], "rigid_work_of_separation_J_per_m2": {"r2SCAN": 4.95, "PBEsol": 4.32, "RPBE": 3.28, "r2SCAN+rVV10": 5.46}, "relaxed_work_of_separation_J_per_m2": {"r2SCAN": 4.48, "PBEsol": 4.14, "RPBE": 3.03, "r2SCAN+rVV10": 5.12}, "agreement_on_the_lowest_work": "The methods span 2.09 J/m², or 50% of their mean size.", "peak_traction_GPa": {"r2SCAN": 45.8, "PBEsol": 42.2, "RPBE": 33.0, "r2SCAN+rVV10": 48.0}, "agreement_on_the_traction": "The methods span 15 GPa, or 36% of their mean size.", "opening_at_the_peak_r2SCAN_ang": 0.36, "Griffith_toughness_r2SCAN_MPa_sqrt_m": [1.37, 1.37], "stiffness_along_the_normal_r2SCAN_GPa": 707, "cut": {"bonds_broken_in_the_cell": "1 Pt–O of 2.00 Å", "outermost_atoms": "1 O on the upper face and 1 Pt on the lower", "gap_between_its_atomic_planes_ang": 2.0, "bonds_broken_per_nm2": 14.5, "rigid_work_per_broken_bond_r2SCAN_eV": 2.13}, "perfect_crystal_r2SCAN": {"space_group": "R-3m (166)", "conventional_cell_to_which_the_indices_refer": {"a_ang": 2.823, "c_ang": 17.803, "gamma": 120.0}, "atoms": [{"element": "Pt", "neighbours_ang": "2 O at 1.999", "bader_charge_e": 0.48}, {"element": "O", "neighbours_ang": "3 Co at 1.896, 1 Pt at 1.999", "bader_charge_e": -0.97}, {"element": "Co", "neighbours_ang": "6 O at 1.896", "bader_charge_e": 1.46}]}, "rigid_opening_r2SCAN": {"columns": ["opening_ang", "energy_J_per_m2", "traction_GPa", "largest_moment_muB"], "rows": ["0 | 0.0 | -0.25 | –", "0.15 | 0.287 | 33.9 | –", "0.3 | 0.895 | 45.0 | –", "0.36 | 1.17 | 45.8 | –", "0.45 | 1.58 | 44.8 | –", "0.6 | 2.222 | 40.1 | –", "0.8 | 2.916 | 30.9 | 0.28", "1.05 | 3.552 | 21.6 | 0.37", "1.4 | 4.115 | 11.7 | 0.56", "1.9 | 4.482 | 4.63 | 0.69", "2.6 | 4.747 | 1.64 | 0.72", "3.6 | 4.834 | 0.36 | 0.74", "apart | 4.953 | – | 0.78"]}, "starts_on_the_coarser_mesh_r2SCAN": [{"start": "the rigid cut", "work_J_per_m2": 5.09}, {"start": "a trial of moments", "work_J_per_m2": 4.58}, {"start": "a shake of the best", "work_J_per_m2": 4.48, "ended": "as the one given"}], "relaxed_slab_r2SCAN": {"work_function_eV": {"upper_face": 7.77, "lower_face": 5.59}, "moment_muB_per_cell": 1.52, "outermost_atoms_of_the_upper_face": [{"element": "O", "depth_ang": 0.0, "moved_outwards_ang": -0.05, "moved_sideways_ang": 0.01, "neighbours_ang": "3 Co at 1.853", "bader_charge_e": -0.81, "moment_muB": 0.12}, {"element": "Co", "depth_ang": 0.88, "moved_outwards_ang": 0.04, "moved_sideways_ang": 0.01, "neighbours_ang": "3 O at 1.853, 3 O at 1.914", "bader_charge_e": 1.52, "moment_muB": 0.24}, {"element": "O", "depth_ang": 1.88, "moved_outwards_ang": 0.01, "moved_sideways_ang": 0.01, "neighbours_ang": "3 Co at 1.914, 1 Pt at 1.991", "bader_charge_e": -0.97, "moment_muB": 0.01}], "outermost_atoms_of_the_lower_face": [{"element": "Pt", "depth_ang": 0.0, "moved_outwards_ang": 0.14, "moved_sideways_ang": 0.01, "neighbours_ang": "1 O at 2.141", "bader_charge_e": 0.19, "moment_muB": 0.95}, {"element": "O", "depth_ang": 2.14, "moved_outwards_ang": 0.0, "moved_sideways_ang": 0.01, "neighbours_ang": "3 Co at 1.888, 1 Pt at 2.141", "bader_charge_e": -0.93, "moment_muB": 0.11}], "structure": {"cell_ang": [[2.823, 0.0, 0.0], [1.411, 2.445, 0.0], [0.0, 0.0, 28.3]], "atoms_ang": ["Pt 1.401 0.821 6.113", "O 1.406 0.818 8.253", "Co -0.005 0.003 9.207", "O -1.416 -0.812 10.186", "Pt 2.823 1.630 12.184", "O 2.823 1.630 14.184", "Co 1.412 0.815 15.152", "O 0.000 0.000 16.120", "Pt 4.237 2.444 18.133", "O 4.240 2.442 20.124", "Co 2.829 1.627 21.127", "O 1.418 0.812 22.009"]}}, "notes_on_the_results": {"doubts": ["r²SCAN gave the host's atoms at the faces moments of up to 0.95 μB, though the crystal isn't a magnet. It tends to overstate metals' magnetism."]}, "run_times": ["r²SCAN relaxation of the crystal, in VASP (4 atoms): 6,281 s on 16 vCPUs (AMD EPYC).", "a search of cuts and their faces on the learned potential PET-MAD (12 atoms): 99 s on 16 vCPUs (AMD EPYC).", "r²SCAN relaxation of a slab, in VASP, 2 runs (12 atoms): 568 to 1,117 s each on 16 vCPUs (AMD EPYC, Intel Xeon).", "r²SCAN relaxation of a slab, from a shake, in VASP (12 atoms): 5,906 s on 16 vCPUs (AMD EPYC).", "r²SCAN single point of the closed cell, in VASP (12 atoms): 208 s on 16 vCPUs (AMD EPYC).", "r²SCAN single point of a slab, in VASP, 2 runs (12 atoms): 842 to 3,246 s each on 16 vCPUs (AMD EPYC).", "r²SCAN single point of a partly opened cut, in VASP, 11 runs (12 atoms): 531 to 5,516 s each on 16 vCPUs (AMD EPYC, Intel Xeon).", "PBEsol relaxation of the crystal, in VASP (4 atoms): 387 s on 16 vCPUs (AMD EPYC).", "PBEsol single point of the closed cell, in VASP (12 atoms): 170 s on 16 vCPUs (AMD EPYC).", "PBEsol single point of a slab, in VASP, 4 runs (12 atoms): 689 to 4,389 s each on 16 vCPUs (AMD EPYC).", "PBEsol single point of a partly opened cut, in VASP (12 atoms): 143 s on 16 vCPUs (AMD EPYC).", "RPBE relaxation of the crystal, in VASP (4 atoms): 739 s on 16 vCPUs (AMD EPYC).", "RPBE single point of the closed cell, in VASP (12 atoms): 179 s on 16 vCPUs (AMD EPYC).", "RPBE single point of a slab, in VASP, 3 runs (12 atoms): 687 to 2,543 s each on 16 vCPUs (AMD EPYC).", "RPBE single point of a partly opened cut, in VASP (12 atoms): 187 s on 16 vCPUs (AMD EPYC).", "r²SCAN+rVV10 single point of the closed cell, in VASP (12 atoms): 200 s on 16 vCPUs (AMD EPYC).", "r²SCAN+rVV10 single point of a slab, in VASP, 2 runs (12 atoms): 5,308 to 10,443 s each on 16 vCPUs (AMD EPYC).", "r²SCAN+rVV10 single point of a partly opened cut, in VASP (12 atoms): 391 s on 16 vCPUs (AMD EPYC).", "a search of faces in a wider cell on the learned potential PET-MAD, 2 runs (24 to 48 atoms): 284 to 755 s each on 16 vCPUs (AMD EPYC).", "r²SCAN phonons and stiffness of the unstrained crystal, in VASP (32 atoms): 22,927 s on 32 vCPUs (AMD EPYC)."]}